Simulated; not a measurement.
{"subject": "Diffusion of one Zr adatom on bare GaAs(110)", "series": ["Adatoms on bare GaAs(110), in which the adatom changes", "Zr adatoms on bare faces of compounds and semiconductors, in which the substrate changes"], "substrate": "The cell has Ga₃₀As₃₀ and one adatom, in 11.98 × 11.30 Å at 90°, and is 24.0 Å high. The slab was cut from the bulk crystal, with 5 atomic layers and a bare, relaxed back. The lowest 2 are held. Its lattice constants are r²SCAN+rVV10's. The clean slab was relaxed in each semilocal method, also from one random shake, which found nothing lower by over 0.02 eV.", "method": {"r²SCAN+rVV10": "Plane-wave PAW in the DFT code, with a cutoff of 450 eV (the middle of a smooth one), 2 × 2 k-points shifted off Γ, Gaussian smearing of 0.01 eV extrapolated to zero, and a dipole correction. Spin is collinear, with a free moment. Each site and saddle is converged to 0.03 eV/Å on DFT's own forces, and each saddle's DFT curvature along its path is negative or nearly zero, unless a doubt says otherwise. Forces had an SCF tolerance of 1e-6 eV an atom, which is looser than the default. Each energy had the default, and the program's search for lower electronic states.", "rev-vdW-DF2": "Converged in the same way in the same cell, with a cutoff of 420 eV. Its points began at r²SCAN+rVV10's, and it had no search of its own for other sites or paths.", "PBEsol": "Converged in the same way in the same cell, with a cutoff of 420 eV. Its points began at r²SCAN+rVV10's, and it had no search of its own for other sites or paths.", "HSE06+D3(BJ)": "Single points on r²SCAN+rVV10's structures, at 420 eV, with the search for lower electronic states. D3 has its published weights, under which its coefficients can jump along a path, so the barriers are HSE06's without it. Only each route's highest saddle was repeated.", "search": "The learned potential PET-MAD-S v1.6.0, corrected to this case's 217 r²SCAN+rVV10 points, proposed the structures. From 16 unlike places it found 6 sites and traced 17 paths between sites. Exchange with the surface's atoms isn't covered. Every energy here is DFT's, but which sites a saddle joins, and the stability of each point in other directions, rest on that corrected potential. Its last rounds also let routes stop at minima beneath the surface that lie above the lowest site, and those then count among its sites.", "left_out": "The energies have no zero-point or thermal part, and no spin–orbit coupling. The cell is neutral, and the surface has no defects but those named."}, "known_errors": ["Against 87 measured barriers on flat faces, mostly of metals, r²SCAN+rVV10's median error is 26% (0.08 eV), more often too high than too low, which misses our mark of 20%. Between cases that share an adatom or a substrate and differ by over 0.1 eV, it has the right order in 169 of 186 pairs, with a mean error of 47% of the mean difference. The measurements have errors too, and those of different laboratories sometimes differ severalfold. Only 9 of them aren't on metals (Ge(001), Si(001), TiO2(110), graphene), and there the median error is 31% (0.09 eV), or 26% in PBEsol.", "Against 26 measured adsorption energies of metal atoms, nearly all on metals, r²SCAN+rVV10's median error is 26% (0.53 eV; always guessing the measured median gives 15%), and it binds too strongly in 21. That misses our mark of 10%.", "A harder search from other starts, begun on another potential, was made for 19 random cases of this sort (4 slower ones, on the less symmetric faces above all, had not ended, and may do worse). It changed 1 of 18 barriers by over 0.03 eV (+0.12 eV), and 3 more had a value in only one of the searches. Rearranged structures are only met by chance, and it met one over 0.1 eV below the usual search's lowest in 4 of those cases. In one its lowest site was 0.1 eV (3%) lower.", "Thicker or wider slabs of this sort weren't tried with an adatom."], "meanings": "An adsorption energy is from the clean slab and the free atom, and is negative where the atom binds. A barrier for hopping is the highest saddle on the lowest route that was found from the adatom's lowest site to a copy of it, less that site's energy. A structure counts as rearranged, and not as a site, if an atom of the slab has left its place, or if the adatom lies over 2 Å below where it would touch the slab from above (by covalent radii).", "energies_eV": {"barrier for hopping, in the easiest direction": {"r²SCAN+rVV10": 1.276, "rev-vdW-DF2": 1.101, "PBEsol": 1.15, "HSE06": 1.278}, "adsorption energy": {"r²SCAN+rVV10": -5.046, "rev-vdW-DF2": -5.483, "PBEsol": -5.85, "HSE06+D3(BJ)": -5.307}}, "not_found": ["r²SCAN+rVV10 has no barrier for hopping in any other direction, as it didn't converge on a saddle at the top of the path."], "agreement_between_methods": ["The barrier for hopping spans 0.177 eV among these 4 methods, or 15% of their mean size.", "The adsorption energy spans 0.804 eV among these 4 methods, or 15% of their mean size.", "They agree on the sign of each energy that more than one of them gives."], "rates_per_second": {"about": "At 25, 100, 250 and 400 °C, for crossing one copy of that saddle from the site that its barrier counts from, by transition-state theory with no tunnelling or recrossing. Every method takes r²SCAN+rVV10's prefactors, which treat the adatom alone, on a held slab, as a quantum harmonic oscillator. The prefactors haven't been checked against measurements, and an error of 0.1 eV in a barrier changes a rate 49-fold at 25 °C and 5.6-fold at 400 °C.", "hopping, in the easiest direction": {"prefactor": "3.6e12, 3.6e12, 3.6e12, 3.6e12 (from vibrations of 3.8, 5.3 and 5.8 THz at the site, and 5.4 and 6.0 THz across the saddle)", "r²SCAN+rVV10": "9.8e-10, 2.1e-5, 1.8e0, 1.0e3", "rev-vdW-DF2": "8.9e-7, 4.9e-3, 8.9e1, 2.1e4", "PBEsol": "1.3e-7, 1.1e-3, 3.0e1, 8.8e3", "HSE06": "9.1e-10, 2.0e-5, 1.8e0, 9.7e2", "fastest_over_slowest": "9.8e2, 2.5e2, 51, 21"}}, "routes_in_r²SCAN+rVV10": {"barrier for hopping, in the easiest direction": "The route runs along the [1-10] chains. On the corrected potential the route has 5 moves, of 0.8, 1.7, 0.8, 1.7 and 0.8 Å, and advances by (4.0, 0.0) Å. It stops at a minimum beneath the surface. "}, "sites_and_saddles_in_r²SCAN+rVV10": {"lowest site": {"nearest_neighbours_A": "1 As at 2.61, 2 Ga at 2.63, 1 As at 2.86, 2 As at 2.90, 1 Ga at 2.93", "height_over_the_clean_slab's_outermost_atom_A": -0.07, "most_displaced_atom_of_the_slab": "Ga, by 0.95 Å, with its neighbours 1 As at 2.41, 1 Zr at 2.63 Å", "adatom's_Bader_charge_e": 1.6, "adatom's_Hirshfeld_moment_muB": 0.0, "highest_filled_and_lowest_empty_level_at_the_sampled_k_points_from_the_vacuum_eV": {"r²SCAN+rVV10": [-4.93, -3.75], "HSE06+D3(BJ)": [-5.03, -3.53]}, "atoms_around_the_adatom_A": "Zr 0.00 0.00 0.00; As 0.00 2.61 -0.05; Ga 2.33 1.21 0.19; Ga -2.33 1.21 0.19; As 0.00 -2.86 -0.09; As -1.94 -0.17 -2.14; As 1.94 -0.17 -2.14; Ga 0.00 -1.70 -2.38"}, "saddle of the hop in the easiest direction": {"energy_over_the_lowest_site_eV": 1.276, "nearest_neighbours_A": "1 Ga at 2.61, 1 Ga at 2.70, 1 As at 2.71, 1 As at 2.77, 1 Ga at 2.87", "height_over_the_clean_slab's_outermost_atom_A": -0.1, "most_displaced_atom_of_the_slab": "As, by 1.09 Å, with its neighbours 1 Ga at 2.42, 1 Ga at 2.51, 1 Zr at 2.71 Å", "adatom's_Bader_charge_e": 1.56, "adatom's_Hirshfeld_moment_muB": 0.0, "highest_filled_and_lowest_empty_level_at_the_sampled_k_points_from_the_vacuum_eV": {"r²SCAN+rVV10": [-5.04, -4.36], "HSE06+D3(BJ)": [-5.16, -4.11]}, "adatom's_rough_share_of_the_motion_along_the_path": 0.89, "atoms_around_the_adatom_A": "Zr 0.00 0.00 0.00; Ga -0.56 -0.75 -2.43; Ga 1.40 2.31 0.08; As -1.18 -2.19 1.06; As 1.17 1.09 -2.26; Ga 0.56 -2.73 -0.66; As 2.68 -1.57 0.02; As -2.72 0.69 -2.03; As -0.80 3.68 0.16; Ga 3.07 -0.43 -2.15; Ga -2.82 2.63 -0.55"}, "other site 1": {"energy_over_the_lowest_site_eV": 0.774, "nearest_neighbours_A": "2 As at 2.58, 1 Ga at 2.58, 1 As at 2.66, 1 Ga at 2.77, 2 Ga at 2.96", "height_over_the_clean_slab's_outermost_atom_A": -0.02, "most_displaced_atom_of_the_slab": "Ga, by 0.76 Å", "adatom's_Bader_charge_e": 1.48, "adatom's_Hirshfeld_moment_muB": 0.0, "highest_filled_and_lowest_empty_level_at_the_sampled_k_points_from_the_vacuum_eV": {"r²SCAN+rVV10": [-4.65, -3.86]}, "atoms_around_the_adatom_A": "Zr 0.00 0.00 0.00; As -2.22 -1.30 0.16; As 2.22 -1.30 0.16; Ga 0.00 -2.29 -1.19; As 0.00 1.44 -2.24; Ga 0.00 2.77 0.03; Ga 1.98 -0.13 -2.20; Ga -1.98 -0.13 -2.20"}}, "clean_surface": {"band_edges_on_a_Γ_centred_2x2_mesh_from_the_vacuum_eV": {"r²SCAN+rVV10": [-5.17, -4.16], "HSE06+D3(BJ)": [-5.33, -4.0]}, "the_same_at_the_k_points_of_the_adatom's_runs,_which_can_miss_the_edges": {"r²SCAN+rVV10": [-5.54, -3.85], "HSE06+D3(BJ)": [-5.7, -3.67]}}, "free_atom": {"moment_muB": {"r²SCAN+rVV10": 4.0, "rev-vdW-DF2": 2.0, "PBEsol": 4.0, "HSE06+D3(BJ)": 4.0}, "note": "Each is that method's lowest state, while the real atom has 2 unpaired electrons (by ASE's table)."}, "notes_on_the_results": {"doubts": ["At the lowest site the atom lies within the top layers, with six or more of their atoms around it, so it is no ordinary adatom."]}, "run_times": ["r²SCAN+rVV10 relaxation of a clean slab (60 atoms): 88 s on 16 vCPUs (AMD EPYC).", "search for sites and paths on the learned potential PET-MAD-S v1.6.0 (61 atoms): 181 s on 8 vCPUs (Intel Xeon).", "r²SCAN+rVV10 single points that steer the search in the DFT code, 33 runs (61 atoms): 12 to 31 s each on one H100.", "search for sites and paths on the learned potential PET-MAD-S v1.6.0, corrected to the DFT points so far, 5 runs (61 atoms): 228 to 3,709 s each on 8 vCPUs (AMD EPYC, Intel Xeon).", "r²SCAN+rVV10 points that settle a minimum, and its search for lower states, in the DFT code, 6 runs (61 atoms): 53 to 95 s each on one H100.", "r²SCAN+rVV10 points that settle a saddle, and its search for lower states, in the DFT code, 15 runs (61 atoms): 46 to 182 s each on one H100.", "search for sites and paths on the learned potential PET-MAD-S v1.6.0, corrected to the DFT points so far, 4 runs (61 atoms): 688 to 1,936 s each on 16 vCPUs (AMD EPYC, Intel Xeon).", "r²SCAN+rVV10 single point of a clean slab, with the search for lower states, in the DFT code (60 atoms): 107 s on 16 vCPUs (AMD EPYC).", "r²SCAN+rVV10 states of a free atom in the DFT code (1 atoms): 291 s on 8 vCPUs (AMD EPYC).", "r²SCAN+rVV10 single point of a clean slab, for its band edges, in the DFT code (60 atoms): 7 s on one H200.", "r²SCAN+rVV10 single points for the adatom's vibrations in the DFT code, 2 runs (61 atoms): 17 to 18 s each on one H100.", "rev-vdW-DF2 relaxation of a clean slab, 2 runs (60 atoms): 38 to 86 s each on 16 vCPUs (AMD EPYC, Intel Xeon).", "rev-vdW-DF2 single point of a clean slab, with the search for lower states, in the DFT code (60 atoms): 60 s on 16 vCPUs (AMD EPYC).", "rev-vdW-DF2 states of a free atom in the DFT code (1 atoms): 60 s on 8 vCPUs (AMD EPYC).", "rev-vdW-DF2 points that settle a minimum, and its search for lower states, in the DFT code (61 atoms): 33 s on one H100.", "rev-vdW-DF2 points that settle a saddle, and its search for lower states, in the DFT code (61 atoms): 43 s on one H100.", "PBEsol relaxation of a clean slab, 2 runs (60 atoms): 19 to 67 s each on 16 vCPUs (AMD EPYC, Intel Xeon).", "PBEsol single point of a clean slab, with the search for lower states, in the DFT code (60 atoms): 86 s on 16 vCPUs (Intel Xeon).", "PBEsol states of a free atom in the DFT code (1 atoms): 100 s on 8 vCPUs (AMD EPYC).", "PBEsol points that settle a minimum, and its search for lower states, in the DFT code (61 atoms): 28 s on one H100.", "PBEsol points that settle a saddle, and its search for lower states, in the DFT code (61 atoms): 35 s on one H100.", "HSE06+D3(BJ) single point of a clean slab, with the search for lower states, in the DFT code (60 atoms): 33 s on one H200.", "HSE06+D3(BJ) states of a free atom in the DFT code (1 atoms): 517 s on 8 vCPUs (AMD EPYC).", "HSE06+D3(BJ) single point of a clean slab, for its band edges, in the DFT code (60 atoms): 12 s on one H200.", "HSE06+D3(BJ) single points, with the search for lower states, in the DFT code (61 atoms): 52 s on one H100."]}